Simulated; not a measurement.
{"material": "amorphous Zn₀.₉Y₀.₁O₁.₀₅ on InAlAs₂", "family": "amorphous insulators on silicon, germanium and other cubic channels", "design": {"channel": "InAlAs2", "host": "Zn", "guest": "Y", "share": 0.1, "nitrogen": 0}, "what": "one cell of amorphous Zn₀.₉Y₀.₁O₁.₀₅", "formula": "Y6Zn58O67", "method": "Quenched from the melt with the learned potential PET-MAD, which also gave the vibrations, and relaxed with its cell in r²SCAN (our DFT code). The gap with vibrations is from one snapshot, so its difference from the gap at rest is noisy. A gap is at Γ. It passes over one filled level for every 20 anions, and up to as many empty ones that are spread over fewer than ten atoms. The optical permittivity is from r²SCAN in VASP.", "check_against_measurements": {"summary": "This method failed its check, against internal photoemission from one group on 12 channels and photoemission from seven groups on silicon. Between channels, a change in the insulator's conduction edge over the channel's valence edge was 0.68 eV off (root mean square), where 0.5 was allowed and predicting no change gives 0.70. A change of insulator was 0.69 eV off for electrons, against 0.64, and 0.87 for holes, against 0.92. Without silica, both were about twice as far off as predicting no change. Against internal photoemission, the conduction edges of insulators other than silica lay 0.5 eV too low on silicon, on average, and 0.5 eV too high on germanium. Barriers for holes were 0.7 eV too high on average, and Al₂O₃'s and HfO₂'s on silicon 0.9 to 2.3 eV too high. Nine of the alloy channels weren't compared, SiGe among them. The channel's gap, which the barrier for electrons subtracts, is unchecked, as are the density, the permittivity and the bonds.", "properties": {}}, "caveats": ["By our own rule, a cell is partly crystallised if its cations' strongest Bragg peak is over half a perfect crystal's. Glassy ones have 0.15 to 0.4 of it, and some lie between.", "The hybrid's gaps of these glasses can miss those of real films by about 2 eV either way. Silica's is 9.9 eV against a measured 8.9 (Afanas'ev and Stesmans, 2000)."], "quench_ps": 15.0, "partly_crystallised": false, "density_g_cm3": 5.524, "optical_permittivity_zz": 4.282, "gap_ev": {"r2scan": 1.509, "hse06": 2.686, "dielectric_dependent_pbe0": 3.251, "dielectric_dependent_pbe0_with_vibrations": 3.109}, "cations": {"Y": {"anions_around": 6.167, "median_bond_angstrom": 2.287}, "Zn": {"anions_around": 4.017, "median_bond_angstrom": 1.992}}, "largest_force_left_ev_angstrom": 0.055, "structure_from_learned_potential": {"lattice_angstrom": [[11.763, 0.0, 0.0], [0.0, 11.763, 0.0], [0.0, 0.0, 11.763]], "sites_fractional": [["O", 0.0616, 0.7841, 0.2309], ["O", 0.9899, 0.6011, 0.7336], ["Y", 0.9808, 0.014, 0.7862], ["O", 0.4593, 0.3203, 0.0036], ["O", 0.84, 0.4253, 0.3618], ["Zn", 0.9528, 0.2752, 0.6922], ["O", 0.2284, 0.3533, 0.4343], ["Zn", 0.3132, 0.2573, 0.0604], ["O", 0.2406, 0.6424, 0.1012], ["Zn", 0.3261, 0.5228, 0.1832], ["O", 0.8175, 0.6504, 0.3283], ["Zn", 0.5768, 0.6565, 0.1345], ["Zn", 0.8026, 0.058, 0.3365], ["Zn", 0.9688, 0.1183, 0.5084], ["O", 0.7567, 0.7075, 0.8617], ["Y", 0.3269, 0.6475, 0.7306], ["O", 0.9043, 0.3586, 0.0897], ["Zn", 0.9908, 0.8989, 0.1111], ["Zn", 0.7801, 0.2593, 0.1371], ["O", 0.5989, 0.3821, 0.4701], ["Zn", 0.3072, 0.7762, 0.989], ["Y", 0.3249, 0.8361, 0.4519], ["Zn", 0.7617, 0.7884, 0.2606], ["Zn", 0.9817, 0.6463, 0.3701], ["O", 0.0211, 0.536, 0.2226], ["O", 0.7542, 0.9067, 0.3848], ["Zn", 0.8779, 0.304, 0.9339], ["O", 0.5912, 0.6094, 0.4846], ["O", 0.3412, 0.515, 0.5917], ["Zn", 0.2255, 0.7357, 0.2421], ["Zn", 0.5967, 0.7314, 0.6014], ["O", 0.1082, 0.1321, 0.6082], ["O", 0.6768, 0.3854, 0.1789], ["O", 0.3157, 0.8696, 0.2619], ["O", 0.9699, 0.0458, 0.3589], ["O", 0.387, 0.8003, 0.8383], ["Zn", 0.2728, 0.8888, 0.7474], ["O", 0.5979, 0.8891, 0.8344], ["Zn", 0.0076, 0.3952, 0.3806], ["Zn", 0.2641, 0.1347, 0.7652], ["Zn", 0.2134, 0.5441, 0.949], ["Zn", 0.7492, 0.0091, 0.037], ["O", 0.3816, 0.0134, 0.727], ["Zn", 0.1637, 0.0236, 0.97], ["Zn", 0.0368, 0.1361, 0.2376], ["Zn", 0.4906, 0.6348, 0.3581], ["Zn", 0.2312, 0.2882, 0.2882], ["O", 0.9696, 0.7804, 0.4729], ["O", 0.8129, 0.477, 0.5911], ["O", 0.8748, 0.0177, 0.6106], ["O", 0.1081, 0.3731, 0.7028], ["O", 0.479, 0.7642, 0.0519], ["O", 0.9878, 0.8329, 0.7266], ["Zn", 0.7472, 0.5538, 0.4524], ["Zn", 0.2388, 0.5189, 0.4593], ["Zn", 0.8652, 0.6996, 0.7196], ["O", 0.5781, 0.0465, 0.0481], ["Zn", 0.7324, 0.5461, 0.937], ["O", 0.3149, 0.6474, 0.3651], ["O", 0.0907, 0.436, 0.9589], ["Zn", 0.592, 0.8876, 0.3914], ["O", 0.5146, 0.6407, 0.7128], ["Zn", 0.7465, 0.8806, 0.7823], ["O", 0.9713, 0.665, 0.9831], ["Zn", 0.0684, 0.3954, 0.1277], ["Zn", 0.7414, 0.1126, 0.6001], ["Zn", 0.5722, 0.2051, 0.9839], ["O", 0.3, 0.1565, 0.2089], ["Zn", 0.9761, 0.5276, 0.8774], ["Zn", 0.062, 0.6513, 0.1161], ["O", 0.3603, 0.0334, 0.467], ["O", 0.5625, 0.3909, 0.7223], ["Y", 0.8331, 0.5037, 0.1977], ["O", 0.4868, 0.5237, 0.2206], ["O", 0.5765, 0.1278, 0.5892], ["O", 0.3067, 0.9436, 0.021], ["O", 0.5799, 0.7555, 0.2743], ["O", 0.5669, 0.535, 0.9554], ["O", 0.8068, 0.0055, 0.8731], ["O", 0.5182, 0.9867, 0.2823], ["O", 0.9819, 0.2104, 0.8418], ["Zn", 0.2568, 0.9978, 0.1742], ["O", 0.5553, 0.1443, 0.8306], ["Zn", 0.5156, 0.4863, 0.5846], ["Zn", 0.1491, 0.2875, 0.5581], ["Zn", 0.0347, 0.8922, 0.3604], ["Zn", 0.7297, 0.4046, 0.7182], ["O", 0.1571, 0.9134, 0.4677], ["O", 0.1989, 0.693, 0.8768], ["O", 0.8218, 0.8687, 0.1185], ["O", 0.0951, 0.0268, 0.1392], ["O", 0.247, 0.3869, 0.1492], ["Y", 0.5568, 0.718, 0.8759], ["Zn", 0.5519, 0.4293, 0.0845], ["O", 0.246, 0.7784, 0.623], ["Zn", 0.7991, 0.332, 0.4894], ["O", 0.7333, 0.6256, 0.0893], ["O", 0.0653, 0.5327, 0.4659], ["Zn", 0.4734, 0.0027, 0.5949], ["O", 0.3255, 0.4865, 0.8401], ["O", 0.784, 0.2426, 0.7023], ["O", 0.0612, 0.2886, 0.2645], ["Zn", 0.2789, 0.4011, 0.6995], ["Zn", 0.1237, 0.2992, 0.8681], ["O", 0.968, 0.2898, 0.5245], ["O", 0.7372, 0.2232, 0.9749], ["Zn", 0.5755, 0.3867, 0.3095], ["O", 0.3374, 0.2522, 0.6843], ["O", 0.7582, 0.1762, 0.4442], ["Zn", 0.0556, 0.7698, 0.8688], ["O", 0.7495, 0.7903, 0.6399], ["Zn", 0.5004, 0.2318, 0.7025], ["Zn", 0.8399, 0.8709, 0.5255], ["Zn", 0.5991, 0.1059, 0.2022], ["Zn", 0.47, 0.8672, 0.1796], ["Zn", 0.8273, 0.7467, 0.0079], ["Zn", 0.4059, 0.1076, 0.3284], ["O", 0.7681, 0.1047, 0.1839], ["Zn", 0.723, 0.1444, 0.8256], ["Zn", 0.9868, 0.4995, 0.6092], ["Zn", 0.5906, 0.2159, 0.4527], ["O", 0.2286, 0.1879, 0.9357], ["O", 0.5268, 0.2216, 0.3001], ["Zn", 0.2169, 0.0566, 0.5274], ["Y", 0.4644, 0.9852, 0.8977], ["O", 0.1682, 0.0035, 0.7996], ["O", 0.0268, 0.9142, 0.9514], ["O", 0.5038, 0.851, 0.5256], ["Zn", 0.4776, 0.4273, 0.8602], ["O", 0.8263, 0.4448, 0.8561], ["Zn", 0.0826, 0.8069, 0.5922]]}, "structure_after_r2scan": {"lattice_angstrom": [[11.705, 0.065, 0.184], [0.065, 11.82, -0.025], [0.184, -0.025, 11.731]], "sites_fractional": [["O", 0.0579, 0.7823, 0.2309], ["O", 0.992, 0.6025, 0.7217], ["Y", 0.9826, 0.0182, 0.7784], ["O", 0.4566, 0.3226, 0.004], ["O", 0.8379, 0.4284, 0.3622], ["Zn", 0.9589, 0.2799, 0.6947], ["O", 0.2361, 0.3534, 0.4376], ["Zn", 0.3119, 0.2549, 0.0618], ["O", 0.2394, 0.6408, 0.1013], ["Zn", 0.3262, 0.5217, 0.1782], ["O", 0.8172, 0.6508, 0.3233], ["Zn", 0.5756, 0.6505, 0.1372], ["Zn", 0.8031, 0.0566, 0.3297], ["Zn", 0.9576, 0.1296, 0.5024], ["O", 0.7588, 0.6919, 0.8589], ["Y", 0.3338, 0.6503, 0.7292], ["O", 0.9077, 0.3505, 0.0938], ["Zn", 0.9841, 0.9036, 0.1074], ["Zn", 0.778, 0.2522, 0.134], ["O", 0.6018, 0.3784, 0.4717], ["Zn", 0.3109, 0.7756, 0.9892], ["Y", 0.3235, 0.837, 0.4517], ["Zn", 0.7614, 0.7878, 0.2585], ["Zn", 0.982, 0.65, 0.3614], ["O", 0.0181, 0.5357, 0.2154], ["O", 0.7544, 0.9066, 0.3835], ["Zn", 0.8832, 0.3057, 0.9368], ["O", 0.5881, 0.6093, 0.4823], ["O", 0.3438, 0.5167, 0.5912], ["Zn", 0.2236, 0.7348, 0.2425], ["Zn", 0.5959, 0.7314, 0.5987], ["O", 0.0923, 0.1366, 0.6047], ["O", 0.6758, 0.3815, 0.182], ["O", 0.3107, 0.8694, 0.2616], ["O", 0.9697, 0.0466, 0.3575], ["O", 0.401, 0.803, 0.8357], ["Zn", 0.2807, 0.8903, 0.7486], ["O", 0.6235, 0.8821, 0.9002], ["Zn", 0.0051, 0.3987, 0.3784], ["Zn", 0.2745, 0.1347, 0.7697], ["Zn", 0.2129, 0.5478, 0.9478], ["Zn", 0.7299, 0.9884, 0.026], ["O", 0.3931, 0.0122, 0.7354], ["Zn", 0.1621, 0.0241, 0.9665], ["Zn", 0.0385, 0.1387, 0.2364], ["Zn", 0.4863, 0.6323, 0.3591], ["Zn", 0.2325, 0.2898, 0.2907], ["O", 0.9671, 0.7777, 0.4744], ["O", 0.8035, 0.4864, 0.5898], ["O", 0.8736, 0.0175, 0.6087], ["O", 0.1155, 0.366, 0.7089], ["O", 0.4719, 0.7535, 0.0583], ["O", 0.986, 0.8333, 0.7285], ["Zn", 0.7458, 0.5579, 0.4478], ["Zn", 0.2399, 0.5197, 0.4613], ["Zn", 0.8653, 0.7061, 0.7237], ["O", 0.5684, 0.054, 0.053], ["Zn", 0.7356, 0.5377, 0.9348], ["O", 0.3128, 0.6517, 0.3683], ["O", 0.0922, 0.4383, 0.9565], ["Zn", 0.5918, 0.8873, 0.3911], ["O", 0.5222, 0.6383, 0.7141], ["Zn", 0.7377, 0.8931, 0.7821], ["O", 0.9748, 0.6667, 0.9764], ["Zn", 0.0709, 0.3944, 0.1263], ["Zn", 0.7416, 0.1134, 0.601], ["Zn", 0.5683, 0.2051, 0.9825], ["O", 0.2983, 0.1538, 0.2109], ["Zn", 0.9837, 0.5288, 0.8662], ["Zn", 0.0598, 0.6527, 0.1114], ["O", 0.3526, 0.0339, 0.4729], ["O", 0.5652, 0.3882, 0.7235], ["Y", 0.8311, 0.4991, 0.1957], ["O", 0.4837, 0.5196, 0.2233], ["O", 0.5786, 0.1246, 0.5871], ["O", 0.3063, 0.9433, 0.0175], ["O", 0.5782, 0.7535, 0.2748], ["O", 0.5683, 0.5303, 0.956], ["O", 0.8079, 0.0126, 0.8678], ["O", 0.5147, 0.9838, 0.2844], ["O", 0.9837, 0.2083, 0.8432], ["Zn", 0.2548, 0.9968, 0.1725], ["O", 0.5638, 0.137, 0.8301], ["Zn", 0.5206, 0.4855, 0.5873], ["Zn", 0.1469, 0.2898, 0.5576], ["Zn", 0.0324, 0.8923, 0.3616], ["Zn", 0.7319, 0.4065, 0.7204], ["O", 0.1524, 0.9101, 0.4698], ["O", 0.2049, 0.6992, 0.8777], ["O", 0.8175, 0.863, 0.1129], ["O", 0.0925, 0.0249, 0.1385], ["O", 0.247, 0.3863, 0.15], ["Y", 0.5626, 0.7106, 0.8816], ["Zn", 0.5566, 0.4235, 0.0839], ["O", 0.2487, 0.781, 0.6258], ["Zn", 0.7922, 0.3365, 0.4903], ["O", 0.7326, 0.6183, 0.0872], ["O", 0.0663, 0.5359, 0.4571], ["Zn", 0.47, 0.0055, 0.5912], ["O", 0.3277, 0.4914, 0.838], ["O", 0.789, 0.2457, 0.6975], ["O", 0.0636, 0.2888, 0.2673], ["Zn", 0.2832, 0.4019, 0.6991], ["Zn", 0.1263, 0.2969, 0.8687], ["O", 0.9667, 0.3035, 0.5254], ["O", 0.7294, 0.244, 0.9717], ["Zn", 0.5708, 0.3848, 0.3126], ["O", 0.3453, 0.2532, 0.6904], ["O", 0.7661, 0.1769, 0.4434], ["Zn", 0.0586, 0.7751, 0.8682], ["O", 0.7417, 0.8003, 0.6463], ["Zn", 0.5073, 0.2291, 0.7069], ["Zn", 0.8378, 0.8735, 0.5259], ["Zn", 0.596, 0.1056, 0.2056], ["Zn", 0.4683, 0.8612, 0.1844], ["Zn", 0.8241, 0.7395, 0.0033], ["Zn", 0.4004, 0.106, 0.3322], ["O", 0.7639, 0.0979, 0.1775], ["Zn", 0.7323, 0.1559, 0.8285], ["Zn", 0.9718, 0.5092, 0.594], ["Zn", 0.5939, 0.2131, 0.4521], ["O", 0.2293, 0.1858, 0.9385], ["O", 0.5223, 0.22, 0.3063], ["Zn", 0.2034, 0.0522, 0.5314], ["Y", 0.469, 0.9813, 0.9045], ["O", 0.1714, 0.0078, 0.791], ["O", 0.0277, 0.9201, 0.9481], ["O", 0.501, 0.8512, 0.5263], ["Zn", 0.4766, 0.426, 0.8621], ["O", 0.8365, 0.442, 0.8511], ["Zn", 0.0816, 0.802, 0.5924]]}, "run_times": ["r²SCAN and HSE06 on the channel's crystal in our DFT code (8 atoms): 322 s on 16 vCPUs (Intel Xeon).", "melt, quench and vibrations of the glass with PET-MAD, 6 runs (131 atoms): 2,338 to 2,551 s each on 4 vCPUs (AMD EPYC).", "r²SCAN relaxation of the glass in our DFT code, 6 runs (131 atoms): 335 to 768 s each on 16 vCPUs (Intel Xeon).", "levels of the glass in our DFT code, once with HSE06 and twice with dielectric-dependent PBE0, 6 runs (131 atoms): 613 to 1,417 s each on 16 vCPUs (AMD EPYC, Intel Xeon).", "melt and quench of the insulator on the channel with PET-MAD, 10 runs (295 atoms): 610 to 1,778 s each on 16 vCPUs (AMD EPYC, Intel Xeon).", "r²SCAN relaxation of the stack in our DFT code, 10 runs (295 atoms): 332 to 806 s each on 16 vCPUs (AMD EPYC, Intel Xeon)."]}